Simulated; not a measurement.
{"formula": "La2ZnRuO6", "space_group": "P2_1/m", "property": "refractive index and optical absorption", "method": {"name": "r²SCAN by independent particles, moved to HSE06's gap, without excitons, local fields, phonons or spin–orbit coupling", "program": "dft", "known_error": "We have no test on magnets, and in our tests on 54 other crystals with direct gaps over 1.2 eV, it missed the refractive index measured below the gap by 3% on average."}, "notes": ["The onsets share the error of HSE06's gap. In our one test on a magnet of a 4d or 5d metal HSE06's gap was about 2 eV wider than the measured one, and in 44 magnetic insulators of 3d metals it missed by 0.7 eV on average.", "Coordinates of k are in the reciprocal axes of the conventional cell.", "The remaining notes are on the crystal's structure and ground state.", "r²SCAN can choose the wrong magnetic order, or give one to a crystal that really has none."], "caution": "Some of these results are doubtful; see the notes after them.", "structure": {"cell": {"a": 7.936, "b": 7.888, "c": 8.049, "beta": 91.41}, "sites": [["La", "2e", 0.2229, 0.25, 0.2525], ["La", "2e", 0.2294, 0.25, 0.7973], ["La", "2e", 0.7253, 0.25, 0.7843], ["La", "2e", 0.7286, 0.25, 0.264], ["Zn", "2a", 0, 0, 0], ["Zn", "2b", 0.5, 0, 0], ["Ru", "2c", 0, 0, 0.5], ["Ru", "2d", 0.5, 0, 0.5], ["O", "2e", 0.0705, 0.25, 0.5291], ["O", "2e", 0.4674, 0.25, 0.4335], ["O", "2e", 0.5509, 0.25, 0.0276], ["O", "2e", 0.9667, 0.25, 0.9559], ["O", "4f", 0.0416, 0.542, 0.7345], ["O", "4f", 0.2484, 0.5568, 0.456], ["O", "4f", 0.2513, 0.0455, 0.0412], ["O", "4f", 0.452, 0.0448, 0.7306]], "relaxed_in": "r²SCAN", "starting_structure": "a calculated one from the Open Quantum Materials Database"}, "values": {"refractive_index_at_long_wavelengths": 2.47, "electronic_permittivity": 6.08, "refractive_index_at_589_nm": 2.25, "refractive_index_at_589_nm_by_polarisation": {"along b": 1.96, "along a": 2.34, "perpendicular to the ab plane": 2.56}, "birefringence_at_long_wavelengths": 0.109, "birefringence_at_589_nm": 0.604, "abbe_number": null, "onset_of_direct_absorption_at_1_per_μm_eV": 1.87, "onset_above_band_gap_eV": 0.01, "onset_of_direct_absorption_at_10_per_μm_eV": 1.92, "direct_absorption_at_589_nm_per_μm": 14, "efficiency_of_an_ideal_solar_cell_0.5_μm_thick_by_direct_absorption_percent": 23.6}, "ground_state": {"method": "r²SCAN", "program": "dft", "energy_above_hull_meV_per_atom": 28, "magnetic_order": "antiferromagnetic"}, "notes_on_the_results": {"notes": ["Every transition is moved up by 1.16 eV, which makes the least direct gap 1.86 eV, as in HSE06. That is also its band gap.", "The transition across r²SCAN's least direct gap, at the zone-boundary point k = (0, 0, 0.5), is forbidden or nearly so: its Kane energy 2|p|²/m is under 0.01 eV. No transition at that point up to 3.0 eV higher has a mean Kane energy of 1 eV. But absorption is strong just above that gap, so the transition across the least direct gap doesn't describe the edge.", "Some polarisation reaches 1 per μm at 1.87 eV, and at 2.54 eV all of them do, a spread of 0.68 eV. The first polarisation lies along b and the last at 4° from c, 90° apart. In between, the strongest absorption falls back to 0.83 per μm, at 2.48 eV.", "Up to 9 eV, the mean ε₂, smoothed by 0.1 eV, has 5 peaks, of which the lowest in energy and the most prominent are 3.4 at 2.0 eV, 5.0 at 3.0 eV, 3.8 at 4.0 eV and 5.5 at 7.7 eV.", "Light of 589 nm lies above the direct gap, so the index there is the real part of a complex one, which we haven't tested and which can change fast with the wavelength. The mean index doesn't rise from 656 nm to 486, where it is 3.29 and 2.75, so it has no Abbe number.", "Sunlight (AM1.5G) offers 18.0 mA/cm² above the band gap of 1.86 eV, of which a film 500 nm thick on a mirror, with no reflection at its front, absorbs 16.5. With only the radiative loss of a perfect absorber with that gap, a film's efficiency would be 23.6%. That is as uncertain as the absorption near the edge.", "The shift exceeds the gap that it corrects, so the strength of the absorption near the edge is uncertain. Where that absorption is strong, the index is uncertain too, even at long wavelengths. In a magnet one shift for all transitions is crude, and those within an ion's own shell, which colour many such crystals, are missing. r²SCAN misplaces the f levels of La, so the transitions from or to them are unreliable.", "The remaining notes are on the crystal's structure and ground state.", "Without a U, the gap in r²SCAN of a compound with moments on an open d shell can be several times too narrow.", "The ground state leaves out spin–orbit coupling, which is strong on Ru, and can change or remove the moments, and with them the order and any gap."]}, "run_times": {"this_property": ["HSE06 single point with band energies (40 atoms, 3×3×3 k-mesh, bands at 12 k-points, spin-polarised): 3.8 min on 32 vCPUs (Intel Xeon).", "r²SCAN single point with independent-particle optics (40 atoms, 90 k-points, 400 bands, k·p interpolation between the k-points, spin-polarised): 6.8 min on 16 vCPUs (Intel Xeon).", "r²SCAN single point with independent-particle optics (40 atoms, 90 k-points, 1 k-point for the optics, 166 empty bands, spin-polarised): 19 min on 16 vCPUs (Intel Xeon).", "Together these used 9.0 vCPU-hours."]}}